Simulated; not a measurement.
{"formula": "AgCu2RuF8", "space_group": "P-1", "property": "Bader charges", "method": {"name": "r²SCAN+U (U = 3 eV on Cu), with Bader's analysis of the density", "program": "our DFT code", "known_error": "In our tests on over 100 crystals, our DFT code's and VASP's mean charges of an element differed by 0.01 e in the median, and by about 0.3 e at most, in perchlorates, where our DFT code's match a calculation with all the electrons."}, "notes": ["Sites are numbered by element in the order of the structure's list, and are given only where an element's atoms differ by 0.05 e or more.", "A Bader charge is not an oxidation state: in a salt it's usually smaller, and in an alloy it also counts how the atoms share the space.", "Our own script averages the atoms' charges, and gives any maximum of the density on a bond between two like atoms of a non-metal or metalloid to those atoms.", "The remaining notes are on the crystal's structure and ground state.", "r²SCAN+U can choose the wrong magnetic order, or give one to a crystal that really has none.", "Where Cu is beyond divalent, the gap and the moments can be false: r²SCAN with a U gave both to LaCuO₃, whose films are paramagnetic metals (Wang et al., arXiv:2504.07369, 2025)."], "caution": "The crystal's structure or ground state is in some doubt; see the notes after the results.", "values": {"mean_charges_e": {"Ag": 0.83, "Cu": 1.39, "Ru": 1.89, "F": -0.69}, "charges_of_unlike_sites_e": {"F1": -0.68, "F2": -0.69, "F3": -0.66, "F4": -0.73}, "mean_basin_volumes_Å3": {"Ag": 19.0, "Cu": 10.3, "Ru": 11.9, "F": 13.1}}, "structure": {"cell": {"a": 4.799, "b": 4.817, "c": 6.925, "alpha": 82.34, "beta": 81.55, "gamma": 85.4}, "sites": [["Ag", "1a", 0, 0, 0], ["Cu", "2i", 0.4723, 0.4798, 0.2353], ["Ru", "1b", 0, 0, 0.5], ["F", "2i", 0.2139, 0.8012, 0.7058], ["F", "2i", 0.2604, 0.8409, 0.2798], ["F", "2i", 0.2501, 0.3134, 0.4687], ["F", "2i", 0.3018, 0.3536, 0.989]], "relaxed_in": "r²SCAN+U (U = 3 eV on Cu)", "starting_structure": "a calculated one from the Alexandria database"}, "ground_state": {"method": "r²SCAN+U", "program": "our DFT code", "energy_above_hull_meV_per_atom": 57, "magnetic_order": "antiferromagnetic", "kind_of_order_is_decided_in_this_method": false}, "notes_on_the_results": {"notes": ["The remaining notes are on the crystal's structure and ground state.", "The magnetic order is undecided, since the lowest states are too close to rank with confidence.", "The gap depends on the order: in r²SCAN+U and on the same k-points, another state, with a net moment of 3.0 μB per formula unit, has a gap that is 0.08 eV narrower.", "The crystal has moments on Ru, which has no U, and in our tests on such compounds the gap in r²SCAN+U was typically a third of HSE06's.", "The ground state leaves out spin–orbit coupling, which is strong on Ru, and can change or remove the moments, and with them the order and any gap."]}, "run_times": {"this_property": ["Our DFT code, r²SCAN+U single point with Bader charges (24 atoms, 144 k-points, spin-polarised): 2.0 min on 16 vCPUs (AMD EPYC)."]}}